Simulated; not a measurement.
{"material": "amorphous SiO₂/largely crystalline HfO₂ with an oxide layer of 75% Zr and 25% Ge", "family": "dipole layers between amorphous silica and largely crystalline hafnia", "design": {"dopant": "Zr", "codopant": "Ge", "share": 25}, "added_cations_1e14_per_cm2": {"Ge": 1.81, "Zr": 5.44}, "method": "Learned potentials made this structure. NEP89 quenched the two films, and PET-MAD relaxed them, and then, with every mass set to 25 u, melted the middle of the stack at 5000 K, held it at 3200 K for 4.5 ps, cooled it to 1400 K in 9 ps and then to 100 K, and relaxed it. r²SCAN at 500 eV (PAW, Γ point, dipole correction) then relaxed it for up to 12 steps, towards 0.12 eV/Å. Atoms tagged 0 stayed where the potentials put them, and those tagged 2 moved as one body. The undoped stacks' and crystalline oxides' values were calculated beforehand in the DFT code, with the same PAW files. A threshold shift is the vacuum step of a blank, which is the same stack with a layer of HfO₂, less this stack's.", "check_against_measurements": "This method missed its check: for six elements, differences between mean shifts were 0.32 V off, where 0.25 was allowed and predicting no change gives 0.44. That supports a large change's direction, and not its size. The other quantities are unchecked. No measured shift was compared for Ge. No measured shift was compared for Zr.", "limits": "There is no silicon channel, gate metal or fixed charge, and the layer was put at the interface by hand. The potentials have no explicit long-range electrostatics. PET-MAD's energies favour large dipoles more than r²SCAN's do, so it probably exaggerates differences between layers. The slab's free faces can set its gap. The melt's height is fixed by an assumed volume for each oxide, which the added thickness mostly repeats.", "note": "This is one small glass. Its step scatters from glass to glass by 0.6 to 1.2 V, depending on the layer, so only the mean of many is a prediction. A state's shares are as the DFT code divides it among the atoms, and another division would give other shares.", "zero_of_the_shifts": "The blank only adds HfO₂ to HfO₂, which should shift nothing, yet its vacuum step lies 0.26 ± 0.05 V from that of the stack with no layer, for an unknown cause. So the zero of these shifts is unsure by about that much, and those from the blank were mostly more negative than the measured ones. This layer's mean shift is negative from the blank and positive from the stack with no layer, so the calculation doesn't show which way it moves a threshold.", "threshold_shift_of_all_cells_V": {"mean": -0.097, "standard_error": 0.07, "cells": 127, "mean_from_the_stack_with_no_layer": 0.168}, "r2SCAN": {"vacuum_step_hafnia_less_silica_eV": -1.434, "slab_gap_eV": 3.606, "highest_filled_state_shares": {"Si": 0.0, "O": 0.94, "Hf": 0.06, "Ge": 0.0, "Zr": 0.0}, "lowest_empty_state_shares": {"Si": 0.0, "O": 0.43, "Hf": 0.57, "Ge": 0.0, "Zr": 0.0}, "threshold_shift_V": 0.273, "largest_force_left_eV_per_angstrom": 0.08, "dopants": {"Ge": {"effective_coordination_number": 3.95, "oxygen_bond_angstrom": 1.763, "share_of_its_oxygens_on_Si": 0.14, "share_of_its_oxygens_on_Hf": 0.29}, "Zr": {"effective_coordination_number": 5.51, "oxygen_bond_angstrom": 2.077, "share_of_its_oxygens_on_Si": 0.32, "share_of_its_oxygens_on_Hf": 0.58}}, "Si_O_Si_bridges": 42, "oxygens_on_one_Si": 12, "O_O_bonds": 0}, "structure_from_the_learned_potentials": {"cell_angstrom": [10.5, 10.5, 30.0], "elements": "Si Si O O Si O Si O Si Si O O O O O O Si O O Si O O Si O O O O O Si O O O O Si O O Si Si O O Si O Si Si O O Si Si O O O O O O Si O O O O O O O Si O O Si O Si Si O O Si O O O O O O Hf O Hf O O O Hf O O O O O O O Hf O O Hf O O O Hf O Hf Hf Hf Hf O Hf O Hf Hf O Hf O O O O O Hf O O Hf Hf O O Hf Hf O O O O O O O O O Hf Hf O O O Hf O Hf Hf O O Ge O O Zr O Zr Ge O Zr O O O O Zr O O O Zr Zr O O O", "tags": "010100001110000111011110010011111110011000011100010101100011100111101110222111122111211111221222111121221221211221212112212121111211122211211112111111111111111111111111", "positions_angstrom": [[4.026, 0.804, 6.452], [8.318, 6.386, 11.819], [7.85, 9.579, 5.605], [7.918, 6.313, 10.253], [6.425, 9.243, 6.363], [7.815, 1.216, 8.819], [9.622, 6.257, 6.281], [5.628, 2.714, 9.099], [4.788, 7.987, 11.219], [2.948, 2.452, 11.139], [2.149, 2.785, 12.519], [0.784, 2.546, 5.761], [5.471, 4.987, 5.812], [0.204, 5.222, 5.58], [9.85, 6.064, 7.899], [5.792, 7.699, 9.974], [6.968, 2.127, 9.851], [1.901, 9.813, 9.738], [6.724, 6.075, 7.873], [6.512, 6.351, 9.455], [10.261, 4.195, 9.763], [3.557, 3.806, 10.499], [9.371, 3.785, 11.025], [9.876, 7.841, 5.934], [8.093, 5.905, 5.771], [4.952, 9.553, 11.583], [2.8, 4.302, 5.7], [1.184, 4.244, 7.773], [5.877, 6.354, 13.687], [6.58, 1.106, 11.019], [1.405, 6.334, 9.513], [2.168, 1.82, 9.845], [3.159, 0.922, 15.167], [4.696, 4.018, 9.39], [5.617, 5.152, 10.036], [3.598, 0.368, 7.985], [8.024, 10.09, 8.729], [1.917, 6.793, 10.989], [5.031, 7.179, 12.598], [4.524, 2.376, 6.295], [1.084, 0.961, 6.064], [5.212, 10.276, 5.979], [9.383, 9.387, 6.175], [8.829, 9.437, 11.629], [9.429, 5.214, 11.926], [4.144, 1.508, 11.641], [1.238, 4.073, 6.161], [2.177, 0.593, 8.774], [4.113, 4.438, 7.952], [5.975, 0.756, 13.454], [6.049, 7.687, 5.964], [3.378, 7.421, 10.717], [2.629, 0.649, 5.583], [8.018, 9.46, 10.228], [4.427, 1.055, 16.133], [6.734, 9.429, 7.965], [9.28, 9.691, 7.78], [1.032, 0.646, 7.651], [7.924, 3.285, 10.491], [10.1, 2.916, 12.144], [1.696, 5.584, 12.0], [10.432, 10.447, 5.482], [4.257, 4.004, 6.395], [8.418, 10.063, 13.086], [7.216, 5.917, 12.897], [1.242, 9.645, 11.214], [1.085, 8.068, 11.535], [0.467, 5.274, 8.793], [5.396, 0.566, 11.971], [8.886, 7.862, 12.139], [1.968, 10.44, 12.402], [6.55, 6.152, 6.278], [5.49, 9.813, 23.706], [7.956, 8.394, 22.363], [2.94, 9.937, 23.819], [1.33, 3.007, 20.1], [0.204, 0.152, 14.773], [0.162, 1.243, 21.783], [9.906, 3.707, 16.036], [10.463, 9.965, 23.862], [9.792, 1.39, 23.509], [4.259, 6.649, 19.749], [0.164, 8.212, 21.745], [0.669, 3.76, 17.739], [9.559, 4.728, 23.376], [3.975, 2.786, 19.677], [10.203, 10.16, 11.21], [1.35, 8.522, 18.219], [5.354, 10.195, 15.984], [0.236, 4.826, 21.712], [3.051, 6.594, 23.747], [7.98, 4.542, 22.192], [5.315, 1.31, 19.724], [0.555, 3.053, 23.656], [8.425, 6.42, 23.837], [6.711, 9.998, 22.136], [3.023, 8.197, 15.339], [0.211, 7.778, 14.742], [5.383, 5.022, 21.71], [2.68, 6.749, 18.311], [5.52, 1.338, 21.9], [5.303, 8.331, 19.61], [4.195, 8.276, 23.257], [1.885, 3.049, 22.13], [7.027, 1.126, 15.087], [2.708, 8.304, 21.843], [1.596, 10.0, 22.213], [9.236, 3.131, 19.916], [4.247, 1.09, 23.51], [10.471, 1.363, 19.632], [1.357, 6.515, 19.936], [9.617, 8.069, 23.414], [0.365, 6.48, 23.718], [6.718, 10.02, 20.018], [2.785, 4.842, 21.902], [6.48, 3.002, 20.122], [5.772, 1.78, 24.518], [4.917, 4.661, 19.755], [9.371, 6.379, 19.744], [8.642, 3.0, 24.218], [6.921, 6.368, 22.319], [0.009, 4.662, 19.522], [8.03, 0.91, 22.788], [8.95, 8.215, 18.068], [4.314, 4.977, 23.411], [7.763, 6.492, 18.482], [1.36, 10.102, 20.206], [4.13, 10.12, 19.919], [5.41, 8.379, 21.656], [3.471, 3.054, 23.58], [4.168, 6.232, 16.707], [8.852, 4.724, 17.779], [6.607, 1.305, 18.155], [5.543, 6.806, 23.694], [2.725, 1.186, 21.988], [1.678, 6.504, 22.149], [7.698, 3.071, 18.551], [9.405, 10.044, 19.754], [6.003, 4.333, 24.198], [6.388, 4.849, 18.374], [2.576, 10.089, 18.608], [6.863, 6.86, 20.224], [10.402, 8.209, 19.563], [6.832, 2.847, 23.278], [8.316, 2.57, 15.608], [1.348, 6.29, 16.889], [1.662, 7.063, 15.351], [6.227, 7.349, 14.92], [2.331, 5.565, 14.563], [4.895, 8.186, 16.151], [9.968, 5.056, 14.68], [2.547, 2.96, 18.064], [3.782, 5.006, 15.487], [9.072, 1.425, 18.11], [9.435, 9.283, 14.674], [0.81, 2.879, 14.812], [3.879, 1.104, 17.695], [6.398, 8.049, 17.862], [3.076, 4.796, 18.722], [1.683, 1.206, 13.931], [1.366, 1.159, 18.159], [5.076, 5.054, 14.286], [3.858, 8.521, 18.004], [0.693, 4.352, 13.226], [8.022, 10.143, 18.225], [5.533, 2.177, 15.807], [8.102, 10.087, 16.039], [3.348, 3.546, 16.297]]}, "structure_after_r2SCAN": {"cell_angstrom": [10.5, 10.5, 30.0], "elements": "Si Si O O Si O Si O Si Si O O O O O O Si O O Si O O Si O O O O O Si O O O O Si O O Si Si O O Si O Si Si O O Si Si O O O O O O Si O O O O O O O Si O O Si O Si Si O O Si O O O O O O Hf O Hf O O O Hf O O O O O O O Hf O O Hf O O O Hf O Hf Hf Hf Hf O Hf O Hf Hf O Hf O O O O O Hf O O Hf Hf O O Hf Hf O O O O O O O O O Hf Hf O O O Hf O Hf Hf O O Ge O O Zr O Zr Ge O Zr O O O O Zr O O O Zr Zr O O O", "tags": "010100001110000111011110010011111110011000011100010101100011100111101110222111122111211111221222111121221221211221212112212121111211122211211112111111111111111111111111", "positions_angstrom": [[4.026, 0.804, 6.452], [8.292, 6.348, 11.812], [7.85, 9.579, 5.605], [7.879, 6.338, 10.254], [6.425, 9.243, 6.363], [7.815, 1.216, 8.819], [9.622, 6.257, 6.281], [5.628, 2.714, 9.099], [4.783, 7.997, 11.203], [2.946, 2.434, 11.146], [2.096, 2.778, 12.492], [0.784, 2.546, 5.761], [5.471, 4.987, 5.812], [0.204, 5.222, 5.58], [9.85, 6.064, 7.899], [5.738, 7.718, 9.922], [6.952, 2.116, 9.842], [1.9, 9.788, 9.703], [6.724, 6.075, 7.873], [6.482, 6.369, 9.44], [10.258, 4.189, 9.745], [3.578, 3.776, 10.51], [9.342, 3.758, 10.976], [9.876, 7.841, 5.934], [8.093, 5.905, 5.771], [4.983, 9.538, 11.646], [2.8, 4.302, 5.7], [1.184, 4.244, 7.773], [5.848, 6.255, 13.625], [6.55, 1.106, 11.01], [1.44, 6.338, 9.456], [2.163, 1.805, 9.854], [2.946, 0.832, 15.098], [4.698, 4.016, 9.387], [5.594, 5.17, 10.033], [3.598, 0.368, 7.985], [8.024, 10.09, 8.729], [1.902, 6.797, 10.941], [5.063, 7.114, 12.524], [4.524, 2.376, 6.295], [1.084, 0.961, 6.064], [5.212, 10.276, 5.979], [9.383, 9.387, 6.175], [8.791, 9.396, 11.572], [9.418, 5.19, 11.87], [4.11, 1.475, 11.693], [1.238, 4.073, 6.161], [2.177, 0.593, 8.774], [4.113, 4.438, 7.952], [6.002, 0.791, 13.466], [6.049, 7.687, 5.964], [3.343, 7.482, 10.743], [2.629, 0.649, 5.583], [7.957, 9.41, 10.199], [4.241, 1.004, 16.006], [6.734, 9.429, 7.965], [9.28, 9.691, 7.78], [1.032, 0.646, 7.651], [7.887, 3.299, 10.456], [10.048, 2.866, 12.087], [1.672, 5.56, 11.91], [10.432, 10.447, 5.482], [4.257, 4.004, 6.395], [8.363, 10.068, 12.984], [7.216, 5.812, 12.888], [1.189, 9.606, 11.146], [1.011, 8.035, 11.472], [0.467, 5.274, 8.793], [5.396, 0.568, 11.995], [8.83, 7.835, 12.162], [1.882, 10.41, 12.345], [6.55, 6.152, 6.278], [5.341, 9.716, 23.517], [7.806, 8.296, 22.175], [2.791, 9.839, 23.631], [1.173, 2.915, 19.915], [0.039, 0.116, 14.7], [0.011, 1.154, 21.6], [9.808, 3.774, 15.935], [10.314, 9.867, 23.674], [9.642, 1.293, 23.321], [4.136, 6.553, 19.566], [0.022, 8.099, 21.568], [0.563, 3.735, 17.584], [9.41, 4.63, 23.188], [3.838, 2.692, 19.543], [10.152, 10.115, 11.101], [1.23, 8.422, 18.056], [5.194, 10.163, 15.849], [0.082, 4.722, 21.529], [2.902, 6.497, 23.558], [7.831, 4.445, 22.004], [5.19, 1.212, 19.47], [0.406, 2.956, 23.467], [8.275, 6.322, 23.648], [6.562, 9.901, 21.948], [2.959, 8.127, 15.14], [0.151, 7.761, 14.565], [5.255, 4.881, 21.516], [2.556, 6.647, 18.138], [5.37, 1.24, 21.712], [5.149, 8.244, 19.438], [4.046, 8.179, 23.069], [1.736, 2.952, 21.942], [6.873, 1.131, 15.194], [2.558, 8.206, 21.655], [1.447, 9.902, 22.024], [9.081, 3.016, 19.662], [4.098, 0.993, 23.322], [10.312, 1.238, 19.462], [1.214, 6.4, 19.747], [9.468, 7.972, 23.226], [0.215, 6.382, 23.53], [6.556, 9.952, 19.841], [2.636, 4.744, 21.714], [6.356, 2.863, 19.781], [5.623, 1.683, 24.329], [4.818, 4.556, 19.546], [9.208, 6.297, 19.627], [8.493, 2.902, 24.03], [6.772, 6.271, 22.131], [-0.169, 4.572, 19.371], [7.881, 0.812, 22.6], [8.868, 8.083, 17.866], [4.165, 4.88, 23.223], [7.634, 6.409, 18.32], [1.202, 9.996, 20.024], [3.974, 10.03, 19.745], [5.26, 8.282, 21.475], [3.322, 2.957, 23.392], [4.061, 6.165, 16.553], [8.768, 4.71, 17.644], [6.476, 1.133, 17.839], [5.394, 6.709, 23.505], [2.576, 1.088, 21.8], [1.529, 6.406, 21.96], [7.606, 2.944, 18.206], [9.251, 9.887, 19.624], [5.854, 4.235, 24.009], [6.273, 4.78, 18.147], [2.426, 9.996, 18.439], [6.71, 6.768, 20.046], [10.275, 8.094, 19.391], [6.683, 2.75, 23.09], [8.078, 2.669, 15.87], [1.244, 6.224, 16.692], [1.579, 7.02, 15.172], [6.175, 7.246, 14.869], [2.257, 5.507, 14.407], [4.789, 8.132, 16.004], [9.894, 5.085, 14.554], [2.403, 2.878, 17.942], [3.682, 4.919, 15.352], [8.941, 1.231, 17.974], [9.297, 9.214, 14.558], [0.619, 2.844, 14.713], [3.745, 1.039, 17.58], [6.301, 8.039, 17.717], [2.982, 4.705, 18.552], [1.498, 1.174, 13.844], [1.221, 1.073, 18.002], [5.003, 4.966, 14.179], [3.726, 8.432, 17.828], [0.648, 4.348, 13.13], [7.876, 9.965, 18.087], [5.293, 2.176, 15.699], [7.965, 10.004, 15.924], [3.148, 3.482, 16.142]]}, "run_times": ["melt and quench of 2 cells with the learned potential PET-MAD, 64 runs (168 atoms): 2,061 to 4,903 s each on 4 vCPUs (AMD EPYC, Intel Xeon).", "r²SCAN relaxation, 128 runs (168 atoms): 101 to 600 s each on 16 vCPUs (AMD EPYC, Intel Xeon).", "HSE06 single point, 4 runs (168 atoms): 434 to 776 s each on 16 vCPUs (AMD EPYC, Intel Xeon)."]}